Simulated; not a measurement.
{"molecule": "SiF2(NH2)2", "what": "The cross section and rate for the ionisation of diaminodifluorosilane by electrons, with its polarisability, in the gas", "formula": "H4F2N2Si", "ligands": {"NH2": "amido"}, "about": "Each species is calculated as one molecule in vacuum, in its lowest form found. Molecules are chosen to fill series, and some have never been made.", "series": ["The ions of MF2(NH2)2, in the gas", "The ions of Si(NH2)2X2, in the gas", "The ions of SiF2X2, in the gas", "The ions of SiFₙ(NH2)2, in the gas", "The ions of SiF₄₋ₙ(NH2)ₙ, in the gas", "The ions of SiF2(NH2)ₙ, in the gas"], "method": {"structure": "The lowest form found of the neutral, a singlet, from starts that the learned potential OrbMol-v2 proposed. It was relaxed in ωB97X-D3(BJ), in PySCF.", "cross_section": "The binary-encounter-Bethe (BEB) model of Kim and Rudd (Phys. Rev. A 50, 3954), a formula with no fitted constant, on the binding and kinetic energies of Hartree–Fock orbitals from PySCF 2.15.1. Those are in def2-TZVP. The level with the largest share (100%) of the orbital that ωB97X-D3(BJ)'s ion lacks is moved to ωB97M-V's vertical ionisation energy, as is any that lies above that, and the others keep Hartree–Fock's energies, which are often too deep. The rates depend strongly on those levels, so they're rougher than the peak. It's the total over all the ions that a collision gives, but leaves out excitation followed by autoionisation. Orbitals of like energies are listed together. Atoms beyond Ne have that basis uncontracted, and SBKJC core potentials, after Huo and Kim (Chem. Phys. Lett. 319, 576). Ionisation from those cores is left out.", "on_G₀W₀'s_levels": "The same sum, on ωB97X-D3(BJ)'s orbitals in that basis, with their binding energies from PySCF's G₀W₀ (density-fitted, by analytic continuation), and with no level moved. Each estimates a band of the photoelectron spectrum, without spin–orbit coupling, though beyond about 20 eV a real band often breaks up into satellites. Levels that DFT puts deeper than 40 eV only keep DFT's energies, and are marked so. A level's make-up is Löwdin's, in the free atoms' orbitals.", "dipole_and_polarisability": "ωB97M-V without its VV10 term, in PySCF, with all electrons in x2c-TZVPPall and diffuse functions. The polarisability is the electronic part alone, from the dipole in small static fields."}, "checks_against_measurements": ["On 13 measured peak cross sections of main-group molecules (etchants, CO2 and halides of Si, Ga, Ge and Sn), BEB on Hartree–Fock's levels is off by a mean of 1.54 Å² (20.6%), and it misses the limits that were set beforehand (20% in values, 50% in their differences, and 85% of those with the right sign). Its mean signed error is -9.8%, and its largest is 3.71 Å². Its differences between related molecules are 38% off, and 10 of the 11 that are clearly not zero have the right sign. On those 13, BEB on G₀W₀'s levels is off by 22.7%, and misses the limits too. On 7 more (alcohols, oxides of nitrogen and C2H2), which are too few to judge, the two are off by 12.5% and 20.6%, or 16.1% and 19.5% with a rough value for SiMe4.", "The rates, and the cross sections away from the peak, aren't checked.", "On 240 measured photoelectron bands up to 20 eV, of 50 small closed-shell molecules with no metal (matched in order), G₀W₀ is off by a mean of 0.24 eV (1.6%) and at most 1.0 eV, which passes the limit of 3% that was set beforehand. On 58 measured first bands of closed shells, many with heavy atoms, G₀W₀ is off by a mean of 0.15 eV (1.3%) and at most 0.5 eV, which passes the limit of 3% that was set beforehand. Radicals' aren't checked.", "On 16 measured polarisabilities (of hydrides, halides, three metallocenes and OsO4), ωB97M-V is off by a mean of 0.31 Å³ (3.6%), which passes the limit of 6% that was set beforehand, as do its trends. It had no case like this one, so this counts as unchecked."], "vertical_ionisation_energy_eV": {"ωB97M-V": 10.76, "PBE0-D3(BJ)": 10.42, "r²SCAN-D4": 10.16, "B2GP-PLYP-D3(BJ)": 10.71, "CCSD(T)": 10.93}, "Hartree–Fock_orbitals_[binding_eV,kinetic_eV,electrons]": [[11.9, 42.1, 4, "moved to the ionisation energy"], [15.8, 51.5, 2], [17.0, 63.0, 2], [17.0, 83.7, 2], [17.5, 78.1, 2], [17.8, 53.5, 2], [18.7, 52.5, 4], [18.7, 66.2, 2], [19.4, 66.8, 2], [21.2, 60.5, 2], [31.0, 50.2, 2], [31.7, 47.7, 2], [43.0, 102.4, 4], [423.1, 601.8, 4], [715.0, 1013.4, 4]], "BEB_cross_section_Å²": {"12 eV": 0.233, "15 eV": 0.801, "20 eV": 2.03, "30 eV": 4.84, "50 eV": 7.69, "70 eV": 8.7, "100 eV": 8.96, "200 eV": 7.72, "500 eV": 4.84, "1000 eV": 3.01}, "its_peak": {"eV": 94, "Å²": 8.97}, "BEB_rate_coefficient_for_Maxwellian_electrons_m³_per_s": {"kT = 2 eV": {"value": 1.3e-16, "with_the_methods'_highest_and_lowest_ionisation_energies": [1.1e-16, 1.8e-16]}, "kT = 3 eV": {"value": 1.1e-15, "with_the_methods'_highest_and_lowest_ionisation_energies": [1e-15, 1.4e-15]}, "kT = 5 eV": {"value": 8e-15, "with_the_methods'_highest_and_lowest_ionisation_energies": [7.7e-15, 9.3e-15]}, "kT = 10 eV": {"value": 4.8e-14, "with_the_methods'_highest_and_lowest_ionisation_energies": [4.7e-14, 5.2e-14]}}, "on_G₀W₀'s_levels": {"G₀W₀_levels_[binding_eV,kinetic_eV,electrons,make-up]": [[11.0, 44.2, 4, "90% N 2p"], [14.5, 68.3, 2, "52% F 2p, 38% N 2p"], [15.0, 81.9, 2, "85% F 2p"], [15.5, 78.7, 4, "86% F 2p"], [16.4, 55.4, 2, "40% F 2p, 38% N 2p"], [16.9, 60.9, 2, "57% F 2p, 28% N 2p"], [17.0, 74.1, 2, "79% F 2p"], [17.8, 37.6, 2, "62% N 2p, 26% H 1s"], [17.8, 44.4, 2, "50% N 2p, 22% F 2p"], [19.4, 53.0, 2, "44% F 2p, 29% N 2p"], [27.5, 49.8, 4, "62% N 2s, 26% H 1s"], [37.1, 102.5, 4, "86% F 2s"], [391.8, 601.3, 4, "100% N 1s", "DFT's"], [673.2, 1012.8, 4, "100% F 1s", "DFT's"]], "BEB_cross_section_Å²": {"12 eV": 0.174, "15 eV": 0.716, "20 eV": 2.38, "30 eV": 5.51, "50 eV": 8.62, "70 eV": 9.68, "100 eV": 9.91, "200 eV": 8.48, "500 eV": 5.29, "1000 eV": 3.29}, "its_peak": {"eV": 92, "Å²": 9.93}, "BEB_rate_coefficient_for_Maxwellian_electrons_m³_per_s": {"kT = 2 eV": 1.2e-16, "kT = 3 eV": 1.1e-15, "kT = 5 eV": 8.7e-15, "kT = 10 eV": 5.4e-14}, "agreement": "Its first level, at 10.98 eV, is 2% above ωB97M-V's vertical ionisation energy. Its peak is 11% above that on Hartree–Fock's levels, and its rate at kT = 3 eV is 2% above theirs."}, "in_ωB97M-V": {"dipole_moment_D": 2.46, "mean_polarisability_Å³": 6.07}, "atoms_in_ωB97X-D3(BJ)_Å": "Si 0.000 0.000 0.000; F 1.326 0.520 -0.724; F -0.768 -0.812 -1.141; N 0.546 -0.899 1.320; H 1.436 -1.370 1.305; H -0.092 -1.294 1.990; N -1.093 1.185 0.502; H -0.884 1.808 1.263; H -1.794 1.550 -0.121", "run_times": ["ωB97X-D3(BJ) relaxations of a neutral species, with its vibrations, and its single points in four functionals and with spin–orbit coupling, and its ions at that structure, its Hartree–Fock orbitals and its dipole in small fields, in PySCF (9 atoms): 378 s on 4 vCPUs (AMD EPYC).", "ωB97X-D3(BJ) single points of a neutral and its cation, with the neutral's Hartree–Fock orbitals and G0W0 levels, in PySCF (9 atoms): 19 s on 4 vCPUs (AMD EPYC)."]}